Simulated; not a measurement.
{"formula": "Mg2As2O7", "space_group": "C2/m", "property": "quasiparticle band gap", "method": {"name": "G₀W₀ from r²SCAN, without phonons or spin–orbit coupling, but for the values that name the coupling", "program": "dft", "known_error": "In our tests on 25 oxides such as SnO₂, CaO and LaAlO₃, G₀W₀ from r²SCAN missed 12 measured band gaps by 0.4 eV on average, either way, and lay 0.3 above 13 edges of absorption."}, "notes": ["For the gap with spin–orbit coupling, each band edge is moved as the coupling moves it in r²SCAN.", "Excitons absorb light below this gap: by some tens of meV in a covalent semiconductor, by up to several tenths of an eV in an oxide, and by 1 to 4 eV where molecular ions or separate groups, such as NO₂⁻ or VO₄³⁻, hold them.", "The DFT code gives the quasiparticle levels, and our own scripts extrapolate them in plane waves and k-points and interpolate them onto a denser mesh of k-points."], "values": {"band_gap_eV": 6.87, "gap_type": "direct", "valence_top_at": "Γ", "conduction_bottom_at": "Γ", "least_direct_gap_eV": 6.87, "numerical_error_eV": 0.08, "quasiparticle_weight_at_valence_top": 0.79, "quasiparticle_weight_at_conduction_bottom": 0.85, "gap_between_the_same_states_in_r²SCAN_eV": 4.31, "gap_between_the_same_states_with_bare_exchange_eV": 14.5, "band_gap_with_spin_orbit_eV": 6.87, "least_direct_gap_with_spin_orbit_eV": 6.87}, "structure": {"cell": {"a": 6.564, "b": 8.528, "c": 4.773, "beta": 103.41}, "sites": [["Mg", "4g", 0, 0.3109, 0], ["As", "4i", 0.2344, 0, 0.4014], ["O", "2c", 0, 0, 0.5], ["O", "4i", 0.4025, 0, 0.7255], ["O", "8j", 0.2338, 0.1639, 0.2093]], "relaxed_in": "r²SCAN", "starting_structure": "a measured one from the Crystallography Open Database"}, "ground_state": {"method": "r²SCAN", "program": "dft", "energy_above_hull_meV_per_atom": 0, "band_gap_eV": 4.31, "magnetic_order": "none"}, "notes_on_the_results": {"notes": ["On 36 k-points, with the screening and the empty bands cut off at 100 eV, G₀W₀'s gap is an unconverged 6.57 eV. Extrapolating the mesh, from 24 and 36 points, changes that by −0.02 eV. Extrapolating the basis, by runs with harder PAW files and cutoffs of up to 260 eV on a coarser mesh, and by a remainder that is fitted to higher cutoffs in small cells, changes it by +0.33 eV. The numerical error is about ±0.08 eV, mostly from the basis.", "Spin–orbit coupling changes r²SCAN's gap by under 0.02 eV."]}, "run_times": {"this_property": ["G₀W₀@r²SCAN quasiparticle energies with their ground state, 5 runs (11 atoms): from 10 s (8 k-points, 341 bands, 100 eV screening cutoff) to 22 s (8 k-points, 671 bands, 165 eV screening cutoff) on 4 vCPUs (AMD EPYC), summing to 84 s.", "G₀W₀@r²SCAN quasiparticle energies with their ground state (11 atoms, 8 k-points, 1,283 bands, 260 eV screening cutoff): 19 s on 16 vCPUs (AMD EPYC).", "r²SCAN single point with band energies (11 atoms, 80 k-points, bands at 20 k-points): 8 s on 4 vCPUs (AMD EPYC).", "r²SCAN+SOC single point with band energies (11 atoms, 80 k-points, with a search for the band edges over many further k-points): 9 s on 16 vCPUs (AMD EPYC).", "Together these used 14 vCPU-minutes."]}}